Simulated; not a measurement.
{"material": "Cu on GaP(001)", "family": "semiconductors under one contact", "design": {"semiconductor": "GaP", "face": "(001)", "contact": "Cu"}, "name": "Cu on GaP(001)", "semiconductor": "GaP", "semiconductor_face": "(001)", "contact": "Cu", "contact_structure": "fcc", "contact_space_group": "Fm-3m", "spin": "none, so any magnetic order is left out", "terminating_element": null, "segregated_element": null, "method": "Periodic cells of alternating semiconductor and contact, each with two interfaces and its own orientation of the contact, which takes the strain. The learned potential PET-MAD chose each cell's endings and arrangement. Our DFT code then relaxed all but the semiconductor's middle in r²SCAN (PAW, 480 eV). A barrier joins r²SCAN's Fermi level to the bulk's HSE06 band edges through the electrostatic potential in that middle, with spin–orbit coupling in the valence edge. It and the interface energy are means of the cell's two interfaces. The interface energy is against the bulk semiconductor and the strained contact, whose strain energy is the learned potential's, at the chemical potentials given, and against the pure element for any added atoms. A relaxation has settled once its forces are under 0.12 eV/Å and the next step promises under 0.03 eV, or once they are under 0.35 eV/Å and two steps have gained under 0.03 eV.", "check_against_measurements": {"summary": "The calculated electron barriers were compared with 84 published values, for cleanly laid metals and a few silicides on 16 semiconductors, and their difference between two semiconductors under one contact was 0.42 eV off (root mean square), or 0.38 eV without two partly finished cases. Diamond, SiC, GaN and ZnO were then set aside, as their barriers had been 0.6 to 1.2 eV off in separate checks of changing the contact, and on the other eleven it was 0.30 eV off, against 0.58 eV for predicting none, with barriers that were 0.16 eV too low on average, and nearly 0.4 eV on ZnS, ZnTe and CdTe. The difference between two contacts on one III–V crystal was worse than predicting none, and so was that between two nitrides or other such compounds on Si or Ge. On Ge, counting a later comparison, six of the seven contacts that were calculated under 0.35 eV measure 0.49 to 0.60. The ordered alloys, InAs, GaSb, AlSb, AlP, BP, BAs, BeTe, CdSe, the polar faces of CdS, compound contacts on any of these but Si and Ge, hole barriers, interface energies and the effect of changing the face are unchecked.", "properties": {"electron barrier": {"bar": "missed, with an error in a change of 0.42 eV, against a bar of 0.40 and 1.50 for predicting no change, once two partly finished cases are counted", "least_change_taken_as_resolved": "0.45 eV"}}, "failed": {"a barrier's change between two contacts on one III–V crystal": "an error in a change of 0.22 eV, against a bar of 0.40 and 0.17 for predicting no change", "a barrier's change between two nitrides or other such compounds on Si or Ge": "an error in a change of 0.36 eV, against a bar of 0.40 and 0.26 for predicting no change"}}, "notes": ["every interface is clean and at 0 K; the search lets the outer 3 to 4 Å of each crystal mix, which for a reactive metal can take up most or all of the contact, as that may be only 11 Å thick", "the search is short and can miss the lowest arrangement, and the barriers have no image lowering or band bending", "VASP supplied the band edges' small steps from the k-mesh to the true extrema, and the spin–orbit shift", "the k-mesh is shifted to leave out the zone's centre, so states at a band's very edge aren't sampled; a negative barrier means that the Fermi level lies in the band, and its size is rough"], "caution": "Some of these results are doubtful; see the notes after them.", "electron_barrier_eV": 1.19, "hole_barrier_eV": 1.04, "hse06_band_gap_eV": 2.23, "interface_energy_J_per_m2": 1.2, "values_are": "means over the cells", "cells_without_a_result": 0, "barrier_standard_error_eV": 0.07, "barrier_standard_error_is": "from the 0.14 eV by which such a contact's cells usually scatter", "chemical_potentials_against_the_elements_eV": {"Ga": -0.53, "P": -0.53, "Cu": 0.0}, "cells": [{"contact_face": "(100)", "contact_strains_percent": [1.6, 1.6], "area_angstrom2": 59.4, "formula": "Cu72Ga32P36", "electron_barrier_eV": 1.2, "hole_barrier_eV": 1.04, "interface_energy_J_per_m2": 1.27, "k_mesh": [4, 4, 1], "largest_force_eV_per_angstrom": 0.034, "relaxation_settled": true, "thickest_mixed_layer_angstrom": 0.0, "contact_atoms": 72, "contact_atoms_over_3.6_angstrom_from_the_semiconductors": 42, "structure_from_the_learned_potential": {"lattice_angstrom": [[7.707, 0.0, 0.0], [0.0, 7.707, 0.0], [-1.918, -1.91, 37.001]], "species": ["Cu", "Cu", "Cu", "Cu", "Cu", "Cu", "Cu", "Cu", "Cu", "Cu", "Cu", "Cu", "Cu", "Cu", "Cu", "Cu", "Cu", "Cu", "P", "P", "P", "P", "Ga", "Ga", "Ga", "Ga", "P", "P", "P", "P", "Ga", "Ga", "Ga", "Ga", "P", "P", "P", "P", "Ga", "Ga", "Ga", "Ga", "P", "P", "P", "P", "Ga", "Ga", "Ga", "Ga", "P", "P", "P", "P", "Ga", "Ga", "Ga", "Ga", "P", "P", "P", "P", "Ga", "Ga", "Ga", "Ga", "P", "P", "P", "P", "Ga", "Ga", "Ga", "Ga", "P", "P", "P", "P", "Ga", "Ga", "Ga", "Ga", "P", "P", "P", "P", "Cu", "Cu", "Cu", "Cu", "Cu", "Cu", "Cu", "Cu", "Cu", "Cu", "Cu", "Cu", "Cu", "Cu", "Cu", "Cu", "Cu", "Cu", "Cu", "Cu", "Cu", "Cu", "Cu", "Cu", "Cu", "Cu", "Cu", "Cu", "Cu", "Cu", "Cu", "Cu", "Cu", "Cu", "Cu", "Cu", "Cu", "Cu", "Cu", "Cu", "Cu", "Cu", "Cu", "Cu", "Cu", "Cu", "Cu", "Cu", "Cu", "Cu", "Cu", "Cu", "Cu", "Cu"], "cartesian_positions_angstrom": [[1.277, 7.698, -13.522], [6.416, 7.7, -13.518], [6.43, 5.096, -13.495], [6.43, 2.596, -13.495], [1.257, 2.595, -13.493], [1.256, 5.098, -13.492], [3.845, 2.506, -13.369], [3.845, 5.186, -13.368], [3.848, 7.7, -13.243], [7.696, 3.846, -11.656], [5.097, 3.846, -11.624], [2.588, 3.847, -11.624], [2.081, 1.335, -11.608], [2.078, 6.357, -11.604], [5.637, 6.354, -11.594], [5.637, 1.34, -11.594], [0.002, 7.704, -11.378], [3.857, 7.701, -10.588], [0.002, 5.694, -10.341], [0.004, 2.005, -10.338], [3.853, 5.487, -10.29], [3.854, 2.208, -10.288], [5.834, 5.75, -8.851], [5.833, 1.954, -8.851], [1.878, 1.956, -8.849], [1.876, 5.748, -8.85], [1.938, -0.002, -7.532], [5.773, 7.706, -7.532], [5.795, 3.852, -7.467], [1.916, 3.852, -7.464], [3.857, 3.855, -6.123], [3.856, 0.001, -6.14], [0.001, 3.855, -6.104], [0.002, 0.001, -6.146], [3.854, 5.781, -4.769], [3.854, 1.927, -4.769], [0.0, 5.781, -4.769], [0.0, 1.927, -4.769], [5.781, 1.927, -3.406], [5.781, 5.781, -3.406], [1.927, 1.927, -3.406], [1.927, 5.781, -3.406], [5.781, 3.854, -2.044], [5.781, 0.0, -2.044], [1.927, 3.854, -2.044], [1.927, 0.0, -2.044], [0.0, 0.0, -0.681], [0.0, 3.854, -0.681], [3.854, 0.0, -0.681], [3.854, 3.854, -0.681], [0.0, 1.927, 0.681], [0.0, 5.781, 0.681], [3.854, 1.927, 0.681], [3.854, 5.781, 0.681], [1.927, 5.781, 2.044], [1.927, 1.927, 2.044], [5.781, 5.781, 2.044], [5.781, 1.927, 2.044], [1.927, 0.0, 3.406], [1.927, 3.854, 3.406], [5.781, 0.0, 3.406], [5.781, 3.854, 3.406], [3.854, 3.854, 4.769], [3.854, 0.0, 4.769], [7.708, 3.854, 4.769], [7.708, 0.0, 4.769], [3.867, 5.78, 6.13], [3.856, 1.926, 6.134], [7.693, 5.78, 6.13], [7.703, 1.926, 6.134], [1.927, 5.782, 7.454], [1.926, 1.928, 7.487], [5.78, 1.927, 7.51], [5.78, 5.78, 7.522], [1.926, 3.871, 8.821], [1.926, 7.691, 8.824], [5.781, 0.01, 8.901], [5.779, 3.842, 8.901], [0.034, 3.906, 10.215], [3.819, 7.652, 10.216], [0.035, 7.652, 10.217], [3.817, 3.908, 10.216], [3.568, 1.925, 11.653], [0.289, 1.926, 11.655], [0.081, 5.777, 11.712], [3.771, 5.778, 11.712], [5.782, 1.924, 11.948], [5.78, 5.782, 12.747], [7.126, 0.154, 12.976], [7.123, 3.695, 12.981], [4.442, 3.694, 12.983], [4.438, 0.158, 12.98], [1.93, 3.192, 12.988], [1.929, 0.688, 12.99], [1.928, 5.792, 13.026], [5.782, 1.932, 14.614], [0.59, 1.937, 14.739], [3.266, 1.938, 14.741], [3.179, 4.526, 14.862], [0.677, 4.526, 14.862], [3.176, 7.057, 14.866], [0.679, 7.056, 14.865], [5.781, 4.507, 14.892], [5.781, 7.067, 14.891], [4.5, 3.193, 16.545], [4.502, 0.679, 16.544], [4.495, 5.789, 16.592], [1.928, 3.184, 16.542], [1.927, 0.69, 16.545], [1.927, 5.789, 16.613], [7.062, 3.192, 16.544], [7.062, 0.679, 16.543], [7.067, 5.789, 16.591], [3.212, 1.936, 18.313], [3.212, 7.092, 18.306], [3.212, 4.488, 18.307], [0.644, 1.936, 18.312], [0.642, 7.092, 18.306], [0.642, 4.488, 18.306], [5.781, 1.936, 18.325], [5.781, 7.087, 18.317], [5.781, 4.492, 18.317], [1.927, 0.653, 20.06], [1.927, 5.79, 20.047], [1.927, 3.219, 20.06], [7.082, 0.652, 20.068], [7.079, 5.79, 20.058], [7.082, 3.22, 20.068], [4.48, 0.652, 20.068], [4.483, 5.79, 20.057], [4.48, 3.22, 20.068], [0.672, 7.072, 21.827], [0.672, 4.508, 21.827], [0.68, 1.937, 21.832], [5.781, 7.076, 21.783], [5.78, 4.504, 21.783], [5.781, 1.936, 21.763], [3.183, 7.07, 21.827], [3.183, 4.509, 21.827], [3.172, 1.936, 21.829]]}, "structure_relaxed_in_r2scan": {"lattice_angstrom": [[7.707, 0.0, 0.0], [0.0, 7.707, 0.0], [-1.918, -1.911, 36.97]], "species": ["Cu", "Cu", "Cu", "Cu", "Cu", "Cu", "Cu", "Cu", "Cu", "Cu", "Cu", "Cu", "Cu", "Cu", "Cu", "Cu", "Cu", "Cu", "P", "P", "P", "P", "Ga", "Ga", "Ga", "Ga", "P", "P", "P", "P", "Ga", "Ga", "Ga", "Ga", "P", "P", "P", "P", "Ga", "Ga", "Ga", "Ga", "P", "P", "P", "P", "Ga", "Ga", "Ga", "Ga", "P", "P", "P", "P", "Ga", "Ga", "Ga", "Ga", "P", "P", "P", "P", "Ga", "Ga", "Ga", "Ga", "P", "P", "P", "P", "Ga", "Ga", "Ga", "Ga", "P", "P", "P", "P", "Ga", "Ga", "Ga", "Ga", "P", "P", "P", "P", "Cu", "Cu", "Cu", "Cu", "Cu", "Cu", "Cu", "Cu", "Cu", "Cu", "Cu", "Cu", "Cu", "Cu", "Cu", "Cu", "Cu", "Cu", "Cu", "Cu", "Cu", "Cu", "Cu", "Cu", "Cu", "Cu", "Cu", "Cu", "Cu", "Cu", "Cu", "Cu", "Cu", "Cu", "Cu", "Cu", "Cu", "Cu", "Cu", "Cu", "Cu", "Cu", "Cu", "Cu", "Cu", "Cu", "Cu", "Cu", "Cu", "Cu", "Cu", "Cu", "Cu", "Cu"], "cartesian_positions_angstrom": [[1.264, 7.7, -13.526], [6.429, 7.7, -13.524], [6.431, 5.101, -13.489], [6.432, 2.592, -13.489], [1.256, 2.591, -13.488], [1.257, 5.102, -13.488], [3.845, 2.5, -13.336], [3.845, 5.193, -13.335], [3.848, 7.7, -13.225], [7.697, 3.848, -11.687], [5.118, 3.847, -11.641], [2.569, 3.846, -11.642], [2.087, 1.319, -11.625], [2.085, 6.374, -11.622], [5.625, 6.371, -11.614], [5.624, 1.322, -11.614], [0.0, 7.702, -11.306], [3.853, 7.7, -10.593], [0.001, 5.673, -10.38], [0.002, 2.024, -10.379], [3.851, 5.493, -10.321], [3.851, 2.2, -10.32], [5.837, 5.754, -8.879], [5.837, 1.948, -8.879], [1.87, 1.95, -8.876], [1.87, 5.753, -8.877], [1.929, -0.002, -7.533], [5.779, 7.705, -7.533], [5.793, 3.852, -7.481], [1.914, 3.852, -7.478], [3.854, 3.853, -6.133], [3.853, -0.001, -6.148], [-0.001, 3.853, -6.116], [-0.0, -0.001, -6.147], [3.854, 5.781, -4.769], [3.854, 1.927, -4.769], [0.0, 5.781, -4.769], [0.0, 1.927, -4.769], [5.781, 1.927, -3.406], [5.781, 5.781, -3.406], [1.927, 1.927, -3.406], [1.927, 5.781, -3.406], [5.781, 3.854, -2.044], [5.781, 0.0, -2.044], [1.927, 3.854, -2.044], [1.927, 0.0, -2.044], [0.0, 0.0, -0.681], [0.0, 3.854, -0.681], [3.854, 0.0, -0.681], [3.854, 3.854, -0.681], [0.0, 1.927, 0.681], [0.0, 5.781, 0.681], [3.854, 1.927, 0.681], [3.854, 5.781, 0.681], [1.927, 5.781, 2.044], [1.927, 1.927, 2.044], [5.781, 5.781, 2.044], [5.781, 1.927, 2.044], [1.927, 0.0, 3.406], [1.927, 3.854, 3.406], [5.781, 0.0, 3.406], [5.781, 3.854, 3.406], [3.854, 3.854, 4.769], [3.854, 0.0, 4.769], [7.708, 3.854, 4.769], [7.708, 0.0, 4.769], [3.864, 5.781, 6.131], [3.858, 1.927, 6.141], [7.696, 5.781, 6.13], [7.702, 1.927, 6.141], [1.926, 5.781, 7.471], [1.926, 1.927, 7.5], [5.78, 1.927, 7.523], [5.78, 5.78, 7.52], [1.926, 3.87, 8.843], [1.926, 7.693, 8.845], [5.78, 0.0, 8.907], [5.779, 3.853, 8.907], [0.027, 3.912, 10.249], [3.825, 7.649, 10.25], [0.026, 7.649, 10.25], [3.824, 3.913, 10.25], [3.574, 1.929, 11.692], [0.281, 1.929, 11.692], [0.101, 5.78, 11.754], [3.751, 5.78, 11.754], [5.781, 1.928, 11.963], [5.78, 5.782, 12.683], [7.108, 0.162, 12.996], [7.106, 3.692, 13.002], [4.456, 3.692, 13.003], [4.454, 0.163, 12.998], [1.927, 3.21, 13.017], [1.927, 0.662, 13.017], [1.926, 5.791, 13.063], [5.78, 1.933, 14.604], [0.582, 1.935, 14.716], [3.271, 1.936, 14.717], [3.182, 4.524, 14.866], [0.672, 4.524, 14.866], [3.181, 7.056, 14.868], [0.673, 7.056, 14.868], [5.781, 4.517, 14.906], [5.781, 7.058, 14.904], [4.5, 3.184, 16.532], [4.5, 0.686, 16.532], [4.487, 5.789, 16.602], [1.927, 3.178, 16.51], [1.927, 0.694, 16.511], [1.927, 5.789, 16.6], [7.061, 3.184, 16.531], [7.06, 0.686, 16.532], [7.074, 5.789, 16.601], [3.205, 1.936, 18.293], [3.207, 7.099, 18.288], [3.207, 4.48, 18.288], [0.648, 1.936, 18.292], [0.646, 7.099, 18.288], [0.646, 4.48, 18.288], [5.781, 1.935, 18.321], [5.781, 7.091, 18.315], [5.781, 4.487, 18.315], [1.926, 0.658, 20.061], [1.927, 5.79, 20.033], [1.927, 3.214, 20.062], [7.091, 0.656, 20.066], [7.082, 5.789, 20.039], [7.09, 3.216, 20.066], [4.471, 0.656, 20.066], [4.479, 5.789, 20.038], [4.471, 3.217, 20.066], [0.678, 7.07, 21.821], [0.678, 4.509, 21.821], [0.685, 1.936, 21.844], [5.78, 7.082, 21.751], [5.78, 4.497, 21.752], [5.78, 1.936, 21.753], [3.176, 7.07, 21.821], [3.176, 4.51, 21.821], [3.168, 1.936, 21.842]]}}, {"contact_face": "(100)", "contact_strains_percent": [-3.6, -3.6], "area_angstrom2": 59.4, "formula": "Cu66Ga36P40", "electron_barrier_eV": 1.19, "hole_barrier_eV": 1.04, "interface_energy_J_per_m2": 1.22, "k_mesh": [4, 4, 1], "largest_force_eV_per_angstrom": 0.055, "relaxation_settled": true, "thickest_mixed_layer_angstrom": 0.0, "contact_atoms": 66, "contact_atoms_over_3.6_angstrom_from_the_semiconductors": 30, "structure_from_the_learned_potential": {"lattice_angstrom": [[7.707, 0.0, 0.0], [0.0, 7.707, 0.0], [2.694, -0.379, 38.453]], "species": ["Cu", "Cu", "Cu", "Cu", "Cu", "Cu", "Cu", "Cu", "Cu", "Cu", "Cu", "Cu", "Cu", "Cu", "Cu", "Cu", "Cu", "Cu", "P", "P", "P", "P", "Ga", "Ga", "Ga", "Ga", "P", "P", "P", "P", "Ga", "Ga", "Ga", "Ga", "P", "P", "P", "P", "Ga", "Ga", "Ga", "Ga", "P", "P", "P", "P", "Ga", "Ga", "Ga", "Ga", "P", "P", "P", "P", "Ga", "Ga", "Ga", "Ga", "P", "P", "P", "P", "Ga", "Ga", "Ga", "Ga", "P", "P", "P", "P", "Ga", "Ga", "Ga", "Ga", "P", "P", "P", "P", "Ga", "Ga", "Ga", "Ga", "P", "P", "P", "P", "Ga", "Ga", "Ga", "Ga", "P", "P", "P", "P", "Cu", "Cu", "Cu", "Cu", "Cu", "Cu", "Cu", "Cu", "Cu", "Cu", "Cu", "Cu", "Cu", "Cu", "Cu", "Cu", "Cu", "Cu", "Cu", "Cu", "Cu", "Cu", "Cu", "Cu", "Cu", "Cu", "Cu", "Cu", "Cu", "Cu", "Cu", "Cu", "Cu", "Cu", "Cu", "Cu", "Cu", "Cu", "Cu", "Cu", "Cu", "Cu", "Cu", "Cu", "Cu", "Cu", "Cu", "Cu"], "cartesian_positions_angstrom": [[4.989, 6.157, -16.232], [6.579, 1.533, -16.231], [1.128, 2.306, -16.221], [2.733, 5.384, -16.219], [3.471, 3.038, -16.193], [0.39, 4.651, -16.19], [7.326, 6.896, -16.175], [4.244, 0.794, -16.172], [5.784, 3.845, -16.017], [1.931, 7.699, -16.004], [3.783, 7.033, -14.271], [0.075, 0.648, -14.27], [7.637, 3.24, -14.265], [3.929, 4.442, -14.264], [1.405, 5.82, -14.197], [5.287, 1.977, -14.193], [2.449, 1.877, -14.196], [6.277, 5.717, -14.194], [5.782, 7.701, -13.095], [1.928, 3.849, -13.083], [1.93, 7.702, -12.973], [5.784, 3.847, -12.946], [7.672, 7.693, -11.578], [3.892, 0.01, -11.578], [3.816, 3.852, -11.563], [0.041, 3.852, -11.562], [3.855, 5.786, -10.222], [0.002, 1.916, -10.221], [3.854, 1.926, -10.219], [0.003, 5.777, -10.218], [5.786, 1.936, -8.853], [1.926, 1.915, -8.852], [5.78, 5.773, -8.853], [1.932, 5.793, -8.851], [1.927, 3.853, -7.504], [5.781, 7.707, -7.501], [5.781, 3.854, -7.489], [1.927, 7.707, -7.485], [3.851, 3.854, -6.129], [3.859, 0.001, -6.127], [0.005, 3.855, -6.129], [-0.002, 0.001, -6.127], [3.854, 5.781, -4.769], [3.854, 1.927, -4.769], [0.0, 5.781, -4.769], [0.0, 1.927, -4.769], [5.781, 1.927, -3.406], [5.781, 5.781, -3.406], [1.927, 1.927, -3.406], [1.927, 5.781, -3.406], [5.781, 3.854, -2.044], [5.781, 0.0, -2.044], [1.927, 3.854, -2.044], [1.927, 0.0, -2.044], [0.0, 0.0, -0.681], [0.0, 3.854, -0.681], [3.854, 0.0, -0.681], [3.854, 3.854, -0.681], [0.0, 1.927, 0.681], [0.0, 5.781, 0.681], [3.854, 1.927, 0.681], [3.854, 5.781, 0.681], [1.927, 5.781, 2.044], [1.927, 1.927, 2.044], [5.781, 5.781, 2.044], [5.781, 1.927, 2.044], [1.927, 0.0, 3.406], [1.927, 3.854, 3.406], [5.781, 0.0, 3.406], [5.781, 3.854, 3.406], [3.854, 3.854, 4.769], [3.854, 0.0, 4.769], [7.708, 3.854, 4.769], [7.708, 0.0, 4.769], [3.853, 5.78, 6.139], [3.852, 1.926, 6.128], [7.706, 5.78, 6.128], [7.706, 1.926, 6.139], [1.918, 5.784, 7.493], [5.789, 5.777, 7.494], [5.771, 1.931, 7.494], [1.935, 1.923, 7.494], [1.927, 3.853, 8.857], [5.78, -0.001, 8.857], [5.78, 3.853, 8.862], [1.924, -0.001, 8.862], [3.859, 7.667, 10.207], [0.007, 3.813, 10.208], [3.847, 3.892, 10.211], [7.7, 0.038, 10.212], [3.853, 1.923, 11.594], [-0.002, 5.777, 11.596], [3.848, 5.781, 11.728], [-0.002, 1.927, 11.729], [1.978, 2.439, 12.831], [5.828, 6.291, 12.83], [5.728, 1.419, 12.832], [1.873, 5.266, 12.833], [4.477, 3.778, 12.904], [0.63, 7.63, 12.905], [3.216, 0.078, 12.907], [7.064, 3.93, 12.908], [3.852, 1.925, 14.651], [7.704, 5.78, 14.65], [0.8, 3.467, 14.818], [4.655, 7.319, 14.819], [6.901, 0.385, 14.818], [3.047, 4.238, 14.82], [1.537, 1.128, 14.86], [5.39, 4.98, 14.859], [2.309, 6.578, 14.861], [6.163, 2.724, 14.863], [2.318, 2.684, 16.665], [7.705, 1.924, 16.676], [5.384, 1.167, 16.665], [3.098, 0.394, 16.677], [1.531, 5.022, 16.665], [6.952, 4.248, 16.678], [4.603, 3.457, 16.683], [0.749, 7.311, 16.682], [6.172, 6.538, 16.664], [3.851, 5.778, 16.675], [0.775, 3.467, 18.53], [6.164, 2.694, 18.544], [3.848, 1.925, 18.558], [1.542, 1.15, 18.544], [7.702, 5.781, 18.558], [5.396, 5.005, 18.545], [3.077, 4.243, 18.544], [6.929, 0.389, 18.544], [4.628, 7.32, 18.532], [2.312, 6.548, 18.544], [6.947, 4.216, 20.408], [4.623, 3.468, 20.412], [2.299, 2.714, 20.409], [7.717, 1.93, 20.416], [6.153, 6.568, 20.415], [3.867, 5.787, 20.421], [1.532, 5.003, 20.422], [5.382, 1.145, 20.427], [3.093, 0.362, 20.413], [0.769, 7.322, 20.412]]}, "structure_relaxed_in_r2scan": {"lattice_angstrom": [[7.707, 0.0, 0.0], [0.0, 7.707, 0.0], [2.649, -0.412, 38.475]], "species": ["Cu", "Cu", "Cu", "Cu", "Cu", "Cu", "Cu", "Cu", "Cu", "Cu", "Cu", "Cu", "Cu", "Cu", "Cu", "Cu", "Cu", "Cu", "P", "P", "P", "P", "Ga", "Ga", "Ga", "Ga", "P", "P", "P", "P", "Ga", "Ga", "Ga", "Ga", "P", "P", "P", "P", "Ga", "Ga", "Ga", "Ga", "P", "P", "P", "P", "Ga", "Ga", "Ga", "Ga", "P", "P", "P", "P", "Ga", "Ga", "Ga", "Ga", "P", "P", "P", "P", "Ga", "Ga", "Ga", "Ga", "P", "P", "P", "P", "Ga", "Ga", "Ga", "Ga", "P", "P", "P", "P", "Ga", "Ga", "Ga", "Ga", "P", "P", "P", "P", "Ga", "Ga", "Ga", "Ga", "P", "P", "P", "P", "Cu", "Cu", "Cu", "Cu", "Cu", "Cu", "Cu", "Cu", "Cu", "Cu", "Cu", "Cu", "Cu", "Cu", "Cu", "Cu", "Cu", "Cu", "Cu", "Cu", "Cu", "Cu", "Cu", "Cu", "Cu", "Cu", "Cu", "Cu", "Cu", "Cu", "Cu", "Cu", "Cu", "Cu", "Cu", "Cu", "Cu", "Cu", "Cu", "Cu", "Cu", "Cu", "Cu", "Cu", "Cu", "Cu", "Cu", "Cu"], "cartesian_positions_angstrom": [[5.008, 6.171, -16.203], [6.59, 1.549, -16.222], [1.148, 2.321, -16.196], [2.742, 5.399, -16.215], [3.485, 3.054, -16.176], [0.402, 4.665, -16.179], [7.338, 6.913, -16.161], [4.256, 0.806, -16.163], [5.794, 3.858, -16.005], [1.94, 7.711, -15.994], [3.769, 7.042, -14.263], [0.082, 0.678, -14.266], [7.624, 3.242, -14.26], [3.934, 4.479, -14.262], [1.428, 5.82, -14.177], [5.301, 1.977, -14.174], [2.456, 1.863, -14.176], [6.291, 5.706, -14.172], [5.778, 7.69, -13.136], [1.925, 3.836, -13.122], [1.921, 7.696, -12.977], [5.774, 3.842, -12.954], [7.665, 7.692, -11.605], [3.891, -0.009, -11.606], [3.81, 3.85, -11.59], [0.039, 3.833, -11.591], [3.844, 5.778, -10.233], [-0.008, 1.908, -10.233], [3.847, 1.917, -10.242], [-0.004, 5.769, -10.242], [5.774, 1.93, -8.871], [1.921, 1.908, -8.872], [5.775, 5.764, -8.874], [1.92, 5.787, -8.869], [1.921, 3.848, -7.511], [5.775, 7.702, -7.511], [5.775, 3.849, -7.497], [1.921, 7.703, -7.493], [3.845, 3.853, -6.137], [3.854, -0.002, -6.135], [-0.001, 3.852, -6.137], [-0.009, -0.0, -6.136], [3.854, 5.781, -4.769], [3.854, 1.927, -4.769], [0.0, 5.781, -4.769], [0.0, 1.927, -4.769], [5.781, 1.927, -3.406], [5.781, 5.781, -3.406], [1.927, 1.927, -3.406], [1.927, 5.781, -3.406], [5.781, 3.854, -2.044], [5.781, 0.0, -2.044], [1.927, 3.854, -2.044], [1.927, 0.0, -2.044], [0.0, 0.0, -0.681], [0.0, 3.854, -0.681], [3.854, 0.0, -0.681], [3.854, 3.854, -0.681], [0.0, 1.927, 0.681], [0.0, 5.781, 0.681], [3.854, 1.927, 0.681], [3.854, 5.781, 0.681], [1.927, 5.781, 2.044], [1.927, 1.927, 2.044], [5.781, 5.781, 2.044], [5.781, 1.927, 2.044], [1.927, 0.0, 3.406], [1.927, 3.854, 3.406], [5.781, 0.0, 3.406], [5.781, 3.854, 3.406], [3.854, 3.854, 4.769], [3.854, 0.0, 4.769], [7.708, 3.854, 4.769], [7.708, 0.0, 4.769], [3.857, 5.783, 6.143], [3.857, 1.928, 6.132], [7.711, 5.782, 6.132], [7.711, 1.929, 6.143], [1.922, 5.787, 7.506], [5.794, 5.786, 7.506], [5.776, 1.933, 7.506], [1.94, 1.932, 7.507], [1.936, 3.862, 8.876], [5.79, 0.008, 8.876], [5.786, 3.861, 8.87], [1.931, 0.007, 8.87], [3.86, 7.674, 10.228], [0.007, 3.821, 10.229], [3.864, 3.9, 10.238], [7.717, 0.046, 10.239], [3.867, 1.93, 11.599], [0.013, 5.784, 11.602], [3.864, 5.801, 11.761], [0.012, 1.947, 11.762], [1.997, 2.424, 12.817], [5.848, 6.278, 12.817], [5.736, 1.419, 12.805], [1.882, 5.269, 12.806], [4.49, 3.782, 12.888], [0.642, 7.635, 12.889], [3.198, 0.088, 12.897], [7.046, 3.941, 12.896], [3.853, 1.922, 14.631], [7.706, 5.776, 14.63], [0.802, 3.462, 14.782], [4.656, 7.315, 14.784], [6.902, 0.385, 14.802], [3.048, 4.238, 14.804], [1.54, 1.127, 14.849], [5.393, 4.98, 14.849], [2.307, 6.569, 14.844], [6.161, 2.714, 14.845], [2.315, 2.682, 16.649], [7.704, 1.919, 16.672], [5.378, 1.165, 16.649], [3.096, 0.385, 16.654], [1.525, 5.019, 16.648], [6.95, 4.238, 16.654], [4.598, 3.452, 16.674], [0.744, 7.306, 16.673], [6.168, 6.536, 16.648], [3.851, 5.773, 16.672], [0.766, 3.46, 18.534], [6.155, 2.688, 18.558], [3.833, 1.914, 18.565], [1.538, 1.138, 18.555], [7.688, 5.769, 18.564], [5.393, 4.993, 18.555], [3.06, 4.237, 18.549], [6.913, 0.382, 18.549], [4.62, 7.314, 18.536], [2.302, 6.543, 18.557], [6.931, 4.203, 20.45], [4.598, 3.453, 20.434], [2.282, 2.701, 20.444], [7.7, 1.916, 20.436], [6.137, 6.555, 20.448], [3.849, 5.773, 20.44], [1.509, 4.993, 20.451], [5.36, 1.135, 20.455], [3.076, 0.348, 20.455], [0.744, 7.307, 20.436]]}}, {"contact_face": "(111)", "contact_strains_percent": [5.6, 1.6], "area_angstrom2": 89.1, "formula": "Cu105Ga48P54", "electron_barrier_eV": 1.15, "hole_barrier_eV": 1.08, "interface_energy_J_per_m2": 1.16, "k_mesh": [4, 2, 1], "largest_force_eV_per_angstrom": 0.048, "relaxation_settled": true, "thickest_mixed_layer_angstrom": 0.2, "contact_atoms": 105, "contact_atoms_over_3.6_angstrom_from_the_semiconductors": 69, "structure_from_the_learned_potential": {"lattice_angstrom": [[-7.707, 0.0, 0.0], [-3.854, -11.561, 0.0], [3.136, 3.948, 37.147]], "species": ["Cu", "Cu", "Cu", "Cu", "Cu", "Cu", "Cu", "Cu", "Cu", "Cu", "Cu", "Cu", "Cu", "Cu", "Cu", "Cu", "Cu", "Cu", "Cu", "Cu", "Cu", "Cu", "Cu", "Cu", "Cu", "Cu", "Cu", "Cu", "Cu", "Cu", "P", "P", "P", "P", "P", "P", "Cu", "Cu", "Ga", "Ga", "Ga", "Ga", "Ga", "Ga", "P", "P", "P", "P", "P", "P", "Ga", "Ga", "Ga", "Ga", "Ga", "Ga", "P", "P", "P", "P", "P", "P", "Ga", "Ga", "Ga", "Ga", "Ga", "Ga", "P", "P", "P", "P", "P", "P", "Ga", "Ga", "Ga", "Ga", "Ga", "Ga", "P", "P", "P", "P", "P", "P", "Ga", "Ga", "Ga", "Ga", "Ga", "Ga", "P", "P", "P", "P", "P", "P", "Ga", "Ga", "Ga", "Ga", "Ga", "Ga", "P", "P", "P", "P", "P", "P", "Ga", "Ga", "Ga", "Ga", "Ga", "Ga", "P", "P", "P", "P", "P", "P", "Ga", "Ga", "Ga", "Ga", "Ga", "Ga", "P", "P", "P", "P", "P", "P", "Cu", "Cu", "Cu", "Cu", "Cu", "Cu", "Cu", "Cu", "Cu", "Cu", "Cu", "Cu", "Cu", "Cu", "Cu", "Cu", "Cu", "Cu", "Cu", "Cu", "Cu", "Cu", "Cu", "Cu", "Cu", "Cu", "Cu", "Cu", "Cu", "Cu", "Cu", "Cu", "Cu", "Cu", "Cu", "Cu", "Cu", "Cu", "Cu", "Cu", "Cu", "Cu", "Cu", "Cu", "Cu", "Cu", "Cu", "Cu", "Cu", "Cu", "Cu", "Cu", "Cu", "Cu", "Cu", "Cu", "Cu", "Cu", "Cu", "Cu", "Cu", "Cu", "Cu", "Cu", "Cu", "Cu", "Cu", "Cu", "Cu", "Cu", "Cu", "Cu", "Cu"], "cartesian_positions_angstrom": [[-3.796, -10.761, -14.198], [-7.642, -8.411, -14.181], [-1.233, -1.507, -14.169], [-6.348, -1.503, -14.161], [-3.765, -6.139, -14.183], [-7.617, -3.784, -14.143], [-5.076, -3.816, -14.141], [-2.468, -3.804, -14.139], [-8.939, -6.117, -14.149], [-6.318, -6.116, -14.151], [-5.091, -8.457, -14.125], [-10.213, -8.429, -14.113], [-3.787, -1.444, -14.128], [-6.376, -10.767, -14.115], [-8.93, -10.758, -14.106], [-7.586, -6.937, -12.216], [-3.795, -9.307, -12.146], [-3.734, -4.648, -12.215], [-7.649, -2.279, -12.144], [-8.937, -9.227, -12.159], [-1.228, -0.01, -12.167], [-5.086, -2.332, -12.166], [-6.376, -9.241, -12.13], [-2.516, -2.313, -12.136], [-6.389, -0.011, -12.164], [-8.883, -4.558, -12.135], [-5.017, -7.002, -12.143], [-6.348, -4.591, -12.076], [-2.494, -6.968, -12.073], [-3.829, -0.006, -11.939], [-7.768, -5.583, -10.336], [-3.916, -5.988, -10.328], [-7.709, -9.931, -10.254], [-3.854, -1.644, -10.255], [-7.733, -1.16, -10.159], [-3.878, -10.414, -10.157], [-8.441, -7.781, -10.141], [-4.585, -3.789, -10.138], [-5.866, -5.833, -8.938], [-2.012, -5.732, -8.939], [-9.661, -9.798, -8.847], [-5.801, -1.768, -8.849], [-5.802, -9.757, -8.845], [-1.952, -1.809, -8.844], [-9.618, -7.732, -7.598], [-5.766, -3.834, -7.597], [-5.783, -7.75, -7.562], [-1.931, -3.816, -7.562], [-5.807, -11.564, -7.367], [-9.606, -11.564, -7.339], [-7.707, -7.725, -6.161], [-7.706, -3.849, -6.167], [-3.851, -7.71, -6.167], [-3.855, -3.835, -6.16], [-3.838, 0.001, -6.037], [-7.715, 0.001, -6.072], [-7.708, -5.781, -4.769], [-7.708, -1.927, -4.769], [-3.854, -5.781, -4.769], [-3.854, -1.927, -4.769], [-7.708, -9.634, -4.769], [-3.854, -9.634, -4.769], [-5.781, -9.634, -3.406], [-5.781, -5.781, -3.406], [-9.634, -9.634, -3.406], [-1.927, -5.781, -3.406], [-1.927, -1.927, -3.406], [-5.781, -1.927, -3.406], [-5.781, -7.708, -2.044], [-5.781, -3.854, -2.044], [-9.634, -7.708, -2.044], [-1.927, -3.854, -2.044], [-1.927, 0.0, -2.044], [-5.781, 0.0, -2.044], [-3.854, -11.561, -0.681], [-3.854, -7.708, -0.681], [-7.708, -11.561, -0.681], [-7.708, -7.708, -0.681], [-7.708, -3.854, -0.681], [-3.854, -3.854, -0.681], [-3.854, -9.634, 0.681], [-3.854, -5.781, 0.681], [-7.708, -9.634, 0.681], [-7.708, -5.781, 0.681], [-7.708, -1.927, 0.681], [-3.854, -1.927, 0.681], [-5.781, -1.927, 2.044], [-9.634, -9.634, 2.044], [-1.927, -1.927, 2.044], [-5.781, -9.634, 2.044], [-5.781, -5.781, 2.044], [-9.634, -5.781, 2.044], [-5.781, 0.0, 3.406], [-9.634, -7.708, 3.406], [-1.927, 0.0, 3.406], [-5.781, -7.708, 3.406], [-5.781, -3.854, 3.406], [-1.927, -3.854, 3.406], [-3.854, -3.854, 4.769], [-7.708, -11.561, 4.769], [-7.708, -3.854, 4.769], [-3.854, -11.561, 4.769], [-3.854, -7.708, 4.769], [-7.708, -7.708, 4.769], [-3.859, -1.932, 6.135], [-7.706, -9.63, 6.132], [-7.704, -1.932, 6.135], [-3.857, -9.63, 6.133], [-3.853, -5.782, 6.134], [-7.712, -5.782, 6.134], [-5.782, -5.781, 7.485], [-9.634, -9.632, 7.484], [-1.927, -1.928, 7.485], [-9.636, -5.785, 7.497], [-5.781, -9.617, 7.494], [-5.781, -1.935, 7.503], [-5.78, -11.556, 8.834], [-9.633, -11.555, 8.846], [-1.931, -3.857, 8.859], [-5.783, -3.876, 8.872], [-9.638, -7.714, 8.867], [-5.783, -7.687, 8.875], [-3.858, -11.545, 10.177], [-7.7, -11.55, 10.177], [-3.853, -3.865, 10.212], [-7.715, -3.866, 10.21], [-7.712, -7.708, 10.219], [-3.854, -7.709, 10.22], [-7.725, -1.898, 11.608], [-3.827, -1.898, 11.616], [-7.703, -9.661, 11.646], [-3.852, -9.662, 11.652], [-3.714, -5.788, 11.747], [-7.851, -5.789, 11.746], [-5.783, -5.738, 12.758], [-1.92, -2.146, 12.857], [-9.629, -9.494, 12.849], [-4.356, -3.772, 12.866], [-5.782, -1.698, 12.864], [-7.212, -3.772, 12.868], [-4.405, -7.754, 12.888], [-7.162, -7.755, 12.89], [-9.636, -7.018, 12.936], [-1.928, -4.629, 12.911], [-5.782, -9.868, 12.934], [-3.854, -0.018, 13.012], [-0.03, -0.028, 13.012], [-7.123, -5.862, 14.835], [-4.445, -5.861, 14.836], [-9.639, -10.732, 14.912], [-5.785, -3.607, 14.895], [-3.146, -8.202, 14.925], [-1.933, -1.004, 14.976], [-8.418, -8.2, 14.927], [-3.139, -3.493, 14.941], [-5.782, -8.129, 14.937], [-8.429, -3.492, 14.945], [-7.089, -1.334, 14.964], [-4.482, -1.335, 14.964], [-7.089, -10.387, 15.016], [-4.481, -10.39, 15.018], [-1.93, -5.814, 15.08], [-8.378, -2.026, 16.973], [-3.195, -2.034, 16.971], [-1.932, -4.33, 17.014], [-5.788, -2.097, 16.945], [-4.48, -4.362, 16.908], [-3.239, -6.682, 16.953], [-7.094, -4.365, 16.909], [-5.785, -6.609, 16.906], [-4.497, -8.928, 16.977], [-8.331, -6.682, 16.954], [-7.067, -8.927, 16.976], [-5.786, -11.221, 17.026], [-9.638, -9.072, 16.913], [-8.34, -11.334, 16.962], [-10.937, -11.329, 16.966], [-1.93, -2.846, 18.997], [-4.5, -2.867, 18.963], [-3.228, -5.177, 18.973], [-7.082, -2.868, 18.96], [-5.787, -5.149, 18.948], [-4.513, -7.451, 18.973], [-8.354, -5.18, 18.976], [-7.059, -7.452, 18.975], [-5.779, -9.753, 19.005], [-9.64, -7.508, 18.932], [-8.349, -9.806, 18.951], [-3.215, -0.545, 18.989], [-10.924, -9.8, 18.964], [-5.782, -0.569, 18.958], [-0.649, -0.528, 18.995], [-3.215, -3.673, 20.978], [-5.8, -3.664, 20.977], [-4.512, -5.98, 21.004], [-8.362, -3.694, 20.995], [-7.063, -5.968, 20.994], [-5.787, -8.27, 20.998], [-9.657, -5.997, 20.976], [-8.357, -8.31, 20.961], [-7.065, -10.603, 20.98], [-3.22, -8.288, 20.969], [-9.634, -10.617, 20.965], [-4.499, -1.361, 21.0], [-4.493, -10.586, 21.018], [-7.066, -1.355, 20.974], [-1.926, -1.349, 20.992]]}, "structure_relaxed_in_r2scan": {"lattice_angstrom": [[-7.707, 0.0, 0.0], [-3.854, -11.561, 0.0], [3.118, 3.951, 37.141]], "species": ["Cu", "Cu", "Cu", "Cu", "Cu", "Cu", "Cu", "Cu", "Cu", "Cu", "Cu", "Cu", "Cu", "Cu", "Cu", "Cu", "Cu", "Cu", "Cu", "Cu", "Cu", "Cu", "Cu", "Cu", "Cu", "Cu", "Cu", "Cu", "Cu", "Cu", "P", "P", "P", "P", "P", "P", "Cu", "Cu", "Ga", "Ga", "Ga", "Ga", "Ga", "Ga", "P", "P", "P", "P", "P", "P", "Ga", "Ga", "Ga", "Ga", "Ga", "Ga", "P", "P", "P", "P", "P", "P", "Ga", "Ga", "Ga", "Ga", "Ga", "Ga", "P", "P", "P", "P", "P", "P", "Ga", "Ga", "Ga", "Ga", "Ga", "Ga", "P", "P", "P", "P", "P", "P", "Ga", "Ga", "Ga", "Ga", "Ga", "Ga", "P", "P", "P", "P", "P", "P", "Ga", "Ga", "Ga", "Ga", "Ga", "Ga", "P", "P", "P", "P", "P", "P", "Ga", "Ga", "Ga", "Ga", "Ga", "Ga", "P", "P", "P", "P", "P", "P", "Ga", "Ga", "Ga", "Ga", "Ga", "Ga", "P", "P", "P", "P", "P", "P", "Cu", "Cu", "Cu", "Cu", "Cu", "Cu", "Cu", "Cu", "Cu", "Cu", "Cu", "Cu", "Cu", "Cu", "Cu", "Cu", "Cu", "Cu", "Cu", "Cu", "Cu", "Cu", "Cu", "Cu", "Cu", "Cu", "Cu", "Cu", "Cu", "Cu", "Cu", "Cu", "Cu", "Cu", "Cu", "Cu", "Cu", "Cu", "Cu", "Cu", "Cu", "Cu", "Cu", "Cu", "Cu", "Cu", "Cu", "Cu", "Cu", "Cu", "Cu", "Cu", "Cu", "Cu", "Cu", "Cu", "Cu", "Cu", "Cu", "Cu", "Cu", "Cu", "Cu", "Cu", "Cu", "Cu", "Cu", "Cu", "Cu", "Cu", "Cu", "Cu", "Cu"], "cartesian_positions_angstrom": [[-3.786, -10.762, -14.21], [-7.636, -8.418, -14.192], [-1.23, -1.491, -14.169], [-6.335, -1.486, -14.166], [-3.746, -6.137, -14.204], [-7.597, -3.774, -14.158], [-5.06, -3.813, -14.167], [-2.451, -3.794, -14.16], [-8.924, -6.097, -14.169], [-6.3, -6.101, -14.165], [-5.087, -8.458, -14.149], [-10.209, -8.431, -14.136], [-3.775, -1.442, -14.135], [-6.37, -10.752, -14.124], [-8.924, -10.75, -14.125], [-7.571, -6.911, -12.256], [-3.79, -9.303, -12.163], [-3.716, -4.677, -12.261], [-7.65, -2.264, -12.163], [-8.94, -9.218, -12.166], [-1.236, 0.007, -12.168], [-5.092, -2.337, -12.182], [-6.364, -9.224, -12.124], [-2.517, -2.324, -12.137], [-6.37, 0.004, -12.166], [-8.874, -4.54, -12.143], [-5.002, -7.009, -12.164], [-6.324, -4.581, -12.099], [-2.471, -6.977, -12.111], [-3.822, -0.007, -11.971], [-7.765, -5.555, -10.355], [-3.91, -6.01, -10.346], [-7.703, -9.916, -10.274], [-3.859, -1.646, -10.272], [-7.728, -1.163, -10.163], [-3.866, -10.431, -10.173], [-8.371, -7.763, -10.184], [-4.475, -3.8, -10.196], [-5.856, -5.815, -8.951], [-2.004, -5.748, -8.947], [-9.638, -9.784, -8.853], [-5.788, -1.791, -8.85], [-5.801, -9.746, -8.859], [-1.957, -1.823, -8.854], [-9.639, -7.734, -7.578], [-5.79, -3.836, -7.575], [-5.788, -7.744, -7.562], [-1.937, -3.822, -7.557], [-5.815, -11.563, -7.381], [-9.612, -11.565, -7.352], [-7.713, -7.726, -6.169], [-7.718, -3.852, -6.164], [-3.863, -7.71, -6.167], [-3.864, -3.838, -6.168], [-3.848, 0.0, -6.05], [-7.722, -0.0, -6.086], [-7.708, -5.781, -4.769], [-7.708, -1.927, -4.769], [-3.854, -5.781, -4.769], [-3.854, -1.927, -4.769], [-7.708, -9.634, -4.769], [-3.854, -9.634, -4.769], [-5.781, -9.634, -3.406], [-5.781, -5.781, -3.406], [-9.634, -9.634, -3.406], [-1.927, -5.781, -3.406], [-1.927, -1.927, -3.406], [-5.781, -1.927, -3.406], [-5.781, -7.708, -2.044], [-5.781, -3.854, -2.044], [-9.634, -7.708, -2.044], [-1.927, -3.854, -2.044], [-1.927, 0.0, -2.044], [-5.781, 0.0, -2.044], [-3.854, -11.561, -0.681], [-3.854, -7.708, -0.681], [-7.708, -11.561, -0.681], [-7.708, -7.708, -0.681], [-7.708, -3.854, -0.681], [-3.854, -3.854, -0.681], [-3.854, -9.634, 0.681], [-3.854, -5.781, 0.681], [-7.708, -9.634, 0.681], [-7.708, -5.781, 0.681], [-7.708, -1.927, 0.681], [-3.854, -1.927, 0.681], [-5.781, -1.927, 2.044], [-9.634, -9.634, 2.044], [-1.927, -1.927, 2.044], [-5.781, -9.634, 2.044], [-5.781, -5.781, 2.044], [-9.634, -5.781, 2.044], [-5.781, 0.0, 3.406], [-9.634, -7.708, 3.406], [-1.927, 0.0, 3.406], [-5.781, -7.708, 3.406], [-5.781, -3.854, 3.406], [-1.927, -3.854, 3.406], [-3.854, -3.854, 4.769], [-7.708, -11.561, 4.769], [-7.708, -3.854, 4.769], [-3.854, -11.561, 4.769], [-3.854, -7.708, 4.769], [-7.708, -7.708, 4.769], [-3.854, -1.929, 6.139], [-7.706, -9.628, 6.135], [-7.705, -1.929, 6.138], [-3.853, -9.629, 6.135], [-3.848, -5.78, 6.138], [-7.712, -5.78, 6.139], [-5.779, -5.778, 7.497], [-9.633, -9.625, 7.503], [-1.925, -1.929, 7.505], [-9.634, -5.78, 7.52], [-5.779, -9.614, 7.503], [-5.78, -1.929, 7.512], [-5.777, -11.548, 8.846], [-9.632, -11.551, 8.859], [-1.927, -3.85, 8.886], [-5.779, -3.866, 8.876], [-9.634, -7.708, 8.89], [-5.778, -7.685, 8.881], [-3.857, -11.538, 10.201], [-7.698, -11.545, 10.199], [-3.863, -3.855, 10.244], [-7.697, -3.862, 10.24], [-7.699, -7.699, 10.247], [-3.86, -7.699, 10.253], [-7.732, -1.885, 11.626], [-3.814, -1.881, 11.64], [-7.702, -9.651, 11.663], [-3.839, -9.653, 11.678], [-3.709, -5.777, 11.765], [-7.853, -5.78, 11.766], [-5.782, -5.728, 12.704], [-1.915, -2.181, 12.846], [-9.622, -9.492, 12.845], [-4.362, -3.759, 12.882], [-5.785, -1.68, 12.826], [-7.219, -3.762, 12.886], [-4.418, -7.748, 12.904], [-7.146, -7.752, 12.9], [-9.629, -7.038, 12.936], [-1.932, -4.642, 12.927], [-5.78, -9.897, 12.908], [-3.893, -0.003, 13.027], [-0.007, -0.018, 13.029], [-7.131, -5.869, 14.813], [-4.435, -5.872, 14.818], [-9.635, -10.757, 14.904], [-5.783, -3.621, 14.907], [-3.139, -8.211, 14.914], [-1.935, -1.018, 14.959], [-8.414, -8.214, 14.925], [-3.131, -3.513, 14.942], [-5.781, -8.131, 14.946], [-8.435, -3.512, 14.953], [-7.094, -1.364, 14.947], [-4.476, -1.373, 14.947], [-7.085, -10.396, 15.012], [-4.482, -10.393, 15.017], [-1.929, -5.85, 15.074], [-8.38, -2.03, 16.959], [-3.19, -2.038, 16.96], [-1.935, -4.353, 16.994], [-5.792, -2.097, 16.94], [-4.476, -4.371, 16.899], [-3.235, -6.693, 16.945], [-7.09, -4.38, 16.9], [-5.785, -6.61, 16.891], [-4.491, -8.932, 16.966], [-8.324, -6.696, 16.945], [-7.062, -8.938, 16.967], [-5.785, -11.234, 17.001], [-9.64, -9.09, 16.9], [-8.335, -11.351, 16.946], [-10.935, -11.346, 16.95], [-1.93, -2.858, 18.976], [-4.506, -2.86, 18.948], [-3.23, -5.175, 18.962], [-7.085, -2.872, 18.946], [-5.782, -5.144, 18.934], [-4.516, -7.45, 18.956], [-8.356, -5.183, 18.96], [-7.056, -7.457, 18.961], [-5.772, -9.758, 18.983], [-9.635, -7.511, 18.926], [-8.348, -9.807, 18.937], [-3.209, -0.544, 18.974], [-10.925, -9.801, 18.952], [-5.777, -0.554, 18.951], [-0.653, -0.534, 18.976], [-3.227, -3.667, 20.957], [-5.809, -3.659, 20.96], [-4.518, -5.979, 20.982], [-8.37, -3.694, 20.977], [-7.066, -5.966, 20.965], [-5.789, -8.275, 20.976], [-9.663, -5.995, 20.957], [-8.359, -8.305, 20.948], [-7.064, -10.591, 20.957], [-3.227, -8.289, 20.951], [-9.634, -10.6, 20.956], [-4.5, -1.347, 20.974], [-4.495, -10.583, 20.996], [-7.064, -1.354, 20.945], [-1.928, -1.358, 20.966]]}}, {"contact_face": "(111)", "contact_strains_percent": [5.1, -4.3], "area_angstrom2": 89.1, "formula": "Cu112Ga48P54", "electron_barrier_eV": 1.23, "hole_barrier_eV": 1.01, "interface_energy_J_per_m2": 1.15, "rough_electron_barriers_at_the_semiconductors_upper_and_lower_faces_from_the_field_in_its_middle_eV": [1.29, 1.16], "k_mesh": [4, 4, 1], "largest_force_eV_per_angstrom": 0.033, "relaxation_settled": true, "thickest_mixed_layer_angstrom": 0.0, "contact_atoms": 112, "contact_atoms_over_3.6_angstrom_from_the_semiconductors": 80, "structure_from_the_learned_potential": {"lattice_angstrom": [[3.854, 7.707, 0.0], [-7.707, 7.707, 0.0], [-3.812, 2.353, 37.822]], "species": ["Cu", "Cu", "Cu", "Cu", "Cu", "Cu", "Cu", "Cu", "Cu", "Cu", "Cu", "Cu", "Cu", "Cu", "Cu", "Cu", "Cu", "Cu", "Cu", "Cu", "Cu", "Cu", "Cu", "Cu", "Cu", "Cu", "Cu", "Cu", "Cu", "Cu", "Cu", "Cu", "P", "P", "P", "P", "P", "P", "Ga", "Ga", "Ga", "Ga", "Ga", "Ga", "P", "P", "P", "P", "P", "P", "Ga", "Ga", "Ga", "Ga", "Ga", "Ga", "P", "P", "P", "P", "P", "P", "Ga", "Ga", "Ga", "Ga", "Ga", "Ga", "P", "P", "P", "P", "P", "P", "Ga", "Ga", "Ga", "Ga", "Ga", "Ga", "P", "P", "P", "P", "P", "P", "Ga", "Ga", "Ga", "Ga", "Ga", "Ga", "P", "P", "P", "P", "P", "P", "Ga", "Ga", "Ga", "Ga", "Ga", "Ga", "P", "P", "P", "P", "P", "P", "Ga", "Ga", "Ga", "Ga", "Ga", "Ga", "P", "P", "P", "P", "P", "P", "Ga", "Ga", "Ga", "Ga", "Ga", "Ga", "P", "P", "P", "P", "P", "P", "Cu", "Cu", "Cu", "Cu", "Cu", "Cu", "Cu", "Cu", "Cu", "Cu", "Cu", "Cu", "Cu", "Cu", "Cu", "Cu", "Cu", "Cu", "Cu", "Cu", "Cu", "Cu", "Cu", "Cu", "Cu", "Cu", "Cu", "Cu", "Cu", "Cu", "Cu", "Cu", "Cu", "Cu", "Cu", "Cu", "Cu", "Cu", "Cu", "Cu", "Cu", "Cu", "Cu", "Cu", "Cu", "Cu", "Cu", "Cu", "Cu", "Cu", "Cu", "Cu", "Cu", "Cu", "Cu", "Cu", "Cu", "Cu", "Cu", "Cu", "Cu", "Cu", "Cu", "Cu", "Cu", "Cu", "Cu", "Cu", "Cu", "Cu", "Cu", "Cu", "Cu", "Cu", "Cu", "Cu", "Cu", "Cu", "Cu", "Cu"], "cartesian_positions_angstrom": [[0.358, 4.892, -14.171], [-4.48, 6.819, -14.163], [-0.124, 9.708, -14.166], [-2.8, 13.08, -14.155], [0.102, 7.296, -14.147], [-4.237, 4.405, -14.163], [0.614, 2.482, -14.144], [-1.828, 3.474, -14.131], [-2.057, 5.869, -14.13], [-2.305, 8.272, -14.111], [-2.502, 10.689, -14.117], [2.301, 8.761, -14.108], [-4.708, 9.226, -14.118], [-4.99, 11.638, -14.123], [2.503, 6.35, -14.092], [-6.876, 7.775, -14.06], [-0.362, 3.609, -12.148], [-3.536, 11.798, -12.139], [1.352, 9.92, -12.12], [-5.253, 5.483, -12.141], [-0.875, 8.367, -12.096], [-3.261, 9.408, -12.09], [-3.04, 7.038, -12.095], [-0.628, 6.0, -12.106], [-5.419, 7.891, -12.07], [1.52, 7.514, -12.078], [-2.846, 4.593, -12.058], [-0.1, 1.202, -12.021], [-3.796, 14.202, -12.018], [-1.031, 10.806, -12.032], [1.742, 5.094, -12.039], [-5.658, 10.305, -12.026], [-3.832, 5.88, -10.331], [-0.032, 9.483, -10.321], [0.023, 4.955, -10.166], [-3.875, 10.465, -10.156], [-0.012, 2.558, -10.108], [-3.836, 12.858, -10.102], [1.856, 9.666, -8.892], [-1.955, 5.682, -8.902], [-1.901, 9.733, -8.892], [-5.708, 5.739, -8.885], [1.92, 5.6, -8.81], [-5.774, 9.818, -8.808], [-5.788, 7.748, -7.622], [1.939, 7.663, -7.617], [-1.931, 7.704, -7.612], [-1.99, 3.827, -7.444], [-1.86, 11.583, -7.433], [1.928, 3.854, -7.285], [0.004, 0.001, -6.179], [-0.06, 3.852, -6.079], [-0.003, 7.709, -6.186], [-3.848, 3.855, -6.059], [-3.851, 7.707, -6.185], [-3.792, 11.564, -6.077], [0.0, 1.927, -4.769], [0.0, 5.781, -4.769], [0.0, 9.634, -4.769], [-3.854, 5.781, -4.769], [-3.854, 9.634, -4.769], [-3.854, 13.488, -4.769], [-5.781, 5.781, -3.406], [-5.781, 9.634, -3.406], [1.927, 5.781, -3.406], [-1.927, 1.927, -3.406], [-1.927, 5.781, -3.406], [-1.927, 9.634, -3.406], [-5.781, 7.708, -2.044], [1.927, 3.854, -2.044], [1.927, 7.708, -2.044], [-1.927, 3.854, -2.044], [-1.927, 7.708, -2.044], [-1.927, 11.561, -2.044], [-3.854, 3.854, -0.681], [-3.854, 7.708, -0.681], [-3.854, 11.561, -0.681], [0.0, 0.0, -0.681], [0.0, 3.854, -0.681], [0.0, 7.708, -0.681], [-3.854, 5.781, 0.681], [-3.854, 9.634, 0.681], [-3.854, 13.488, 0.681], [0.0, 1.927, 0.681], [0.0, 5.781, 0.681], [0.0, 9.634, 0.681], [1.927, 9.634, 2.044], [-1.927, 5.781, 2.044], [-1.927, 9.634, 2.044], [-5.781, 5.781, 2.044], [-5.781, 9.634, 2.044], [1.927, 5.781, 2.044], [-1.927, 3.854, 3.406], [-1.927, 7.708, 3.406], [-1.927, 11.561, 3.406], [-5.781, 7.708, 3.406], [1.927, 3.854, 3.406], [1.927, 7.708, 3.406], [0.0, 0.0, 4.769], [0.0, 3.854, 4.769], [0.0, 7.708, 4.769], [-3.854, 3.854, 4.769], [-3.854, 7.708, 4.769], [-3.854, 11.561, 4.769], [-0.023, 1.943, 6.149], [0.01, 5.775, 6.151], [0.017, 9.614, 6.14], [-3.831, 5.779, 6.119], [-3.862, 9.635, 6.108], [-3.878, 13.495, 6.129], [-5.776, 5.804, 7.429], [-1.935, 9.555, 7.451], [-5.779, 9.721, 7.467], [-1.919, 5.752, 7.509], [1.928, 5.791, 7.542], [1.919, 9.624, 7.56], [-1.936, 11.524, 8.695], [-5.77, 7.778, 8.747], [-1.943, 7.655, 8.89], [-1.945, 3.857, 8.93], [1.933, 7.69, 8.954], [1.939, 3.883, 8.946], [-0.114, 11.55, 10.154], [-3.742, 11.53, 10.182], [-7.607, 7.742, 10.197], [-3.928, 7.73, 10.195], [-0.024, 7.687, 10.304], [-0.017, 3.841, 10.326], [-4.635, 5.771, 11.464], [-3.104, 13.486, 11.462], [-0.215, 9.686, 11.597], [-3.534, 9.625, 11.594], [0.101, 1.878, 11.66], [-0.122, 5.772, 11.72], [-1.822, 9.764, 13.196], [1.092, 4.07, 13.271], [-3.488, 3.511, 13.345], [3.167, 7.96, 13.382], [-1.41, 7.352, 13.399], [-6.198, 9.382, 13.394], [-4.292, 13.232, 13.423], [-1.124, 2.607, 13.412], [-4.198, 10.812, 13.421], [-1.378, 4.982, 13.422], [-1.967, 12.223, 13.451], [0.748, 8.823, 13.451], [-6.031, 6.942, 13.472], [1.109, 6.45, 13.469], [-3.901, 8.347, 13.476], [-3.664, 5.942, 13.485], [-5.159, 11.924, 15.382], [-0.352, 9.964, 15.419], [-2.705, 10.928, 15.419], [-2.417, 8.52, 15.432], [0.414, 2.769, 15.423], [-2.026, 3.715, 15.425], [-6.994, 8.064, 15.478], [0.173, 5.157, 15.456], [2.422, 6.64, 15.473], [-0.009, 7.568, 15.484], [-2.223, 6.132, 15.485], [-4.39, 4.662, 15.491], [2.124, 9.016, 15.496], [-4.614, 7.099, 15.51], [-4.876, 9.507, 15.499], [-2.924, 13.343, 15.522], [1.118, 10.144, 17.498], [-0.776, 6.286, 17.516], [-2.948, 4.842, 17.53], [-1.017, 8.695, 17.519], [-3.176, 7.256, 17.536], [-5.347, 5.806, 17.541], [-1.279, 11.1, 17.516], [-3.416, 9.657, 17.502], [-5.588, 8.221, 17.555], [-3.698, 12.056, 17.494], [-5.852, 10.634, 17.504], [-0.29, 1.476, 17.511], [-3.897, 14.482, 17.539], [1.626, 5.331, 17.492], [-0.561, 3.876, 17.499], [1.401, 7.736, 17.55], [0.167, 11.264, 19.586], [-1.746, 7.41, 19.576], [-3.921, 5.966, 19.583], [-1.988, 9.821, 19.584], [-4.15, 8.38, 19.584], [-6.327, 6.933, 19.59], [-2.246, 12.227, 19.57], [-4.404, 10.782, 19.567], [-6.575, 9.346, 19.58], [-4.652, 13.189, 19.562], [0.887, 4.045, 19.566], [-1.283, 2.594, 19.565], [2.832, 7.899, 19.587], [0.649, 6.447, 19.579], [-1.508, 4.998, 19.581], [0.41, 8.859, 19.586], [-4.66, 4.683, 21.64], [-2.717, 8.535, 21.634], [-4.897, 7.095, 21.628], [-2.958, 10.941, 21.638], [-5.137, 9.504, 21.627], [-7.299, 8.057, 21.642], [-3.211, 13.352, 21.62], [-5.385, 11.906, 21.629], [0.161, 2.76, 21.634], [2.083, 6.607, 21.611], [-0.076, 5.166, 21.659], [-2.246, 3.708, 21.648], [1.836, 9.016, 21.635], [-0.334, 7.572, 21.645], [-2.486, 6.119, 21.614], [-0.55, 9.981, 21.669]]}, "structure_relaxed_in_r2scan": {"lattice_angstrom": [[3.854, 7.707, 0.0], [-7.707, 7.707, 0.0], [-3.81, 2.316, 37.831]], "species": ["Cu", "Cu", "Cu", "Cu", "Cu", "Cu", "Cu", "Cu", "Cu", "Cu", "Cu", "Cu", "Cu", "Cu", "Cu", "Cu", "Cu", "Cu", "Cu", "Cu", "Cu", "Cu", "Cu", "Cu", "Cu", "Cu", "Cu", "Cu", "Cu", "Cu", "Cu", "Cu", "P", "P", "P", "P", "P", "P", "Ga", "Ga", "Ga", "Ga", "Ga", "Ga", "P", "P", "P", "P", "P", "P", "Ga", "Ga", "Ga", "Ga", "Ga", "Ga", "P", "P", "P", "P", "P", "P", "Ga", "Ga", "Ga", "Ga", "Ga", "Ga", "P", "P", "P", "P", "P", "P", "Ga", "Ga", "Ga", "Ga", "Ga", "Ga", "P", "P", "P", "P", "P", "P", "Ga", "Ga", "Ga", "Ga", "Ga", "Ga", "P", "P", "P", "P", "P", "P", "Ga", "Ga", "Ga", "Ga", "Ga", "Ga", "P", "P", "P", "P", "P", "P", "Ga", "Ga", "Ga", "Ga", "Ga", "Ga", "P", "P", "P", "P", "P", "P", "Ga", "Ga", "Ga", "Ga", "Ga", "Ga", "P", "P", "P", "P", "P", "P", "Cu", "Cu", "Cu", "Cu", "Cu", "Cu", "Cu", "Cu", "Cu", "Cu", "Cu", "Cu", "Cu", "Cu", "Cu", "Cu", "Cu", "Cu", "Cu", "Cu", "Cu", "Cu", "Cu", "Cu", "Cu", "Cu", "Cu", "Cu", "Cu", "Cu", "Cu", "Cu", "Cu", "Cu", "Cu", "Cu", "Cu", "Cu", "Cu", "Cu", "Cu", "Cu", "Cu", "Cu", "Cu", "Cu", "Cu", "Cu", "Cu", "Cu", "Cu", "Cu", "Cu", "Cu", "Cu", "Cu", "Cu", "Cu", "Cu", "Cu", "Cu", "Cu", "Cu", "Cu", "Cu", "Cu", "Cu", "Cu", "Cu", "Cu", "Cu", "Cu", "Cu", "Cu", "Cu", "Cu", "Cu", "Cu", "Cu", "Cu"], "cartesian_positions_angstrom": [[0.362, 4.895, -14.173], [-4.475, 6.831, -14.176], [-0.128, 9.715, -14.177], [-2.791, 13.086, -14.159], [0.11, 7.304, -14.16], [-4.234, 4.416, -14.17], [0.618, 2.49, -14.154], [-1.83, 3.483, -14.132], [-2.059, 5.875, -14.118], [-2.304, 8.281, -14.118], [-2.495, 10.696, -14.121], [2.299, 8.774, -14.118], [-4.706, 9.235, -14.143], [-4.98, 11.654, -14.14], [2.503, 6.36, -14.11], [-6.874, 7.783, -14.078], [-0.389, 3.596, -12.142], [-3.528, 11.801, -12.131], [1.328, 9.911, -12.13], [-5.243, 5.491, -12.153], [-0.861, 8.36, -12.103], [-3.282, 9.409, -12.098], [-3.044, 7.046, -12.093], [-0.612, 5.994, -12.115], [-5.429, 7.898, -12.092], [1.537, 7.501, -12.096], [-2.852, 4.59, -12.046], [-0.1, 1.194, -12.013], [-3.79, 14.207, -12.017], [-1.037, 10.81, -12.039], [1.738, 5.075, -12.07], [-5.664, 10.321, -12.072], [-3.83, 5.898, -10.33], [-0.042, 9.474, -10.322], [0.013, 4.944, -10.159], [-3.873, 10.46, -10.15], [-0.024, 2.564, -10.101], [-3.833, 12.85, -10.097], [1.843, 9.664, -8.893], [-1.958, 5.685, -8.897], [-1.905, 9.723, -8.89], [-5.703, 5.742, -8.888], [1.916, 5.606, -8.817], [-5.777, 9.806, -8.813], [-5.786, 7.746, -7.607], [1.931, 7.665, -7.607], [-1.93, 7.704, -7.595], [-1.988, 3.827, -7.44], [-1.866, 11.582, -7.435], [1.925, 3.854, -7.292], [-0.0, -0.001, -6.184], [-0.059, 3.85, -6.085], [-0.004, 7.708, -6.187], [-3.853, 3.854, -6.067], [-3.852, 7.706, -6.185], [-3.797, 11.564, -6.084], [0.0, 1.927, -4.769], [0.0, 5.781, -4.769], [0.0, 9.634, -4.769], [-3.854, 5.781, -4.769], [-3.854, 9.634, -4.769], [-3.854, 13.488, -4.769], [-5.781, 5.781, -3.406], [-5.781, 9.634, -3.406], [1.927, 5.781, -3.406], [-1.927, 1.927, -3.406], [-1.927, 5.781, -3.406], [-1.927, 9.634, -3.406], [-5.781, 7.708, -2.044], [1.927, 3.854, -2.044], [1.927, 7.708, -2.044], [-1.927, 3.854, -2.044], [-1.927, 7.708, -2.044], [-1.927, 11.561, -2.044], [-3.854, 3.854, -0.681], [-3.854, 7.708, -0.681], [-3.854, 11.561, -0.681], [0.0, 0.0, -0.681], [0.0, 3.854, -0.681], [0.0, 7.708, -0.681], [-3.854, 5.781, 0.681], [-3.854, 9.634, 0.681], [-3.854, 13.488, 0.681], [0.0, 1.927, 0.681], [0.0, 5.781, 0.681], [0.0, 9.634, 0.681], [1.927, 9.634, 2.044], [-1.927, 5.781, 2.044], [-1.927, 9.634, 2.044], [-5.781, 5.781, 2.044], [-5.781, 9.634, 2.044], [1.927, 5.781, 2.044], [-1.927, 3.854, 3.406], [-1.927, 7.708, 3.406], [-1.927, 11.561, 3.406], [-5.781, 7.708, 3.406], [1.927, 3.854, 3.406], [1.927, 7.708, 3.406], [0.0, 0.0, 4.769], [0.0, 3.854, 4.769], [0.0, 7.708, 4.769], [-3.854, 3.854, 4.769], [-3.854, 7.708, 4.769], [-3.854, 11.561, 4.769], [-0.02, 1.944, 6.143], [0.01, 5.777, 6.145], [0.018, 9.617, 6.138], [-3.833, 5.78, 6.116], [-3.861, 9.636, 6.108], [-3.874, 13.495, 6.125], [-5.776, 5.803, 7.433], [-1.934, 9.556, 7.453], [-5.781, 9.724, 7.469], [-1.92, 5.757, 7.507], [1.93, 5.794, 7.535], [1.923, 9.629, 7.556], [-1.928, 11.524, 8.698], [-5.779, 7.778, 8.742], [-1.944, 7.662, 8.885], [-1.936, 3.864, 8.918], [1.935, 7.693, 8.939], [1.943, 3.889, 8.933], [-0.102, 11.563, 10.152], [-3.738, 11.531, 10.177], [-7.613, 7.745, 10.198], [-3.933, 7.743, 10.184], [-0.023, 7.697, 10.296], [-0.01, 3.854, 10.321], [-4.636, 5.789, 11.45], [-3.077, 13.487, 11.464], [-0.185, 9.703, 11.585], [-3.55, 9.626, 11.597], [0.121, 1.888, 11.64], [-0.116, 5.788, 11.713], [-1.813, 9.775, 13.172], [1.121, 4.086, 13.322], [-3.475, 3.523, 13.366], [3.154, 7.973, 13.406], [-1.428, 7.366, 13.436], [-6.206, 9.394, 13.39], [-4.286, 13.249, 13.433], [-1.097, 2.618, 13.398], [-4.194, 10.826, 13.42], [-1.354, 4.996, 13.424], [-1.967, 12.225, 13.446], [0.735, 8.842, 13.456], [-6.04, 6.966, 13.465], [1.108, 6.464, 13.471], [-3.895, 8.361, 13.49], [-3.665, 5.952, 13.483], [-5.152, 11.933, 15.404], [-0.352, 9.97, 15.427], [-2.702, 10.932, 15.42], [-2.422, 8.528, 15.445], [0.41, 2.773, 15.428], [-2.021, 3.722, 15.422], [-6.992, 8.071, 15.484], [0.166, 5.164, 15.462], [2.42, 6.648, 15.487], [-0.005, 7.574, 15.492], [-2.231, 6.136, 15.492], [-4.398, 4.668, 15.492], [2.116, 9.028, 15.495], [-4.622, 7.103, 15.513], [-4.883, 9.521, 15.503], [-2.918, 13.35, 15.524], [1.113, 10.144, 17.501], [-0.783, 6.282, 17.517], [-2.958, 4.841, 17.534], [-1.023, 8.695, 17.524], [-3.186, 7.254, 17.549], [-5.353, 5.806, 17.546], [-1.282, 11.096, 17.526], [-3.421, 9.655, 17.504], [-5.592, 8.223, 17.564], [-3.701, 12.051, 17.497], [-5.862, 10.634, 17.515], [-0.296, 1.473, 17.51], [-3.9, 14.477, 17.545], [1.62, 5.336, 17.502], [-0.569, 3.871, 17.505], [1.396, 7.737, 17.562], [0.16, 11.258, 19.582], [-1.746, 7.4, 19.572], [-3.925, 5.956, 19.592], [-1.996, 9.809, 19.592], [-4.153, 8.372, 19.594], [-6.329, 6.923, 19.59], [-2.25, 12.217, 19.568], [-4.41, 10.771, 19.573], [-6.579, 9.338, 19.582], [-4.651, 13.176, 19.57], [0.88, 4.036, 19.559], [-1.29, 2.579, 19.573], [2.835, 7.888, 19.59], [0.642, 6.438, 19.587], [-1.51, 4.989, 19.58], [0.406, 8.854, 19.583], [-4.662, 4.668, 21.644], [-2.712, 8.512, 21.637], [-4.896, 7.083, 21.633], [-2.961, 10.925, 21.637], [-5.142, 9.487, 21.635], [-7.292, 8.043, 21.644], [-3.213, 13.336, 21.623], [-5.392, 11.886, 21.624], [0.159, 2.746, 21.624], [2.086, 6.588, 21.606], [-0.076, 5.151, 21.656], [-2.246, 3.691, 21.639], [1.836, 8.992, 21.637], [-0.332, 7.564, 21.644], [-2.486, 6.103, 21.614], [-0.55, 9.971, 21.661]]}}], "notes_on_the_results": {"notes": ["in cells 1, 2, 3 and 4 the two interfaces together are rich in the semiconductor's anions, as the search could choose among a face's endings and add atoms; a real contact with fewer to draw on could have another barrier", "the chemical potentials given are in the middle of the range that the two crystals allow; the search could add or remove atoms at those, as if from a reservoir, and the interface energy includes what that gained; had the two crystals been their only source, with pure elements left over, the same cells would give about 1.5 J/m², or less if those elements reacted in turn"]}, "run_times": ["structure search with the learned potential PET-MAD, 5 runs (140 to 219 atoms): 611 to 1,123 s each on 16 vCPUs (AMD EPYC, Intel Xeon).", "r²SCAN relaxation in our DFT code, 4 runs (140 to 214 atoms): 113 to 385 s each on 16 vCPUs (AMD EPYC).", "r²SCAN single point in our DFT code (140 atoms): 1,207 s on 16 vCPUs (AMD EPYC).", "r²SCAN single point in our DFT code (142 atoms): 282 s on 16 vCPUs (Intel Xeon).", "r²SCAN single point in our DFT code, 2 runs (207 to 214 atoms): 203 to 368 s each on 60 vCPUs (AMD EPYC)."]}